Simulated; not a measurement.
{"fragment": "CH3Cl", "formula": "CH3Cl", "face": "Rh(111)", "about": "Part of a network of reactions for the thermal atomic layer deposition of Rh on itself. The slab was cut from the crystal at rev-vdW-DF2's lattice (a = 3.811 Å), and is 6.6 Å thick, with its lowest 50% of atoms held. In rev-vdW-DF2's tests of this slab with Cl, CO and an adatom, a finer k-mesh than the energies' moved an energy of adsorption by up to 0.01 eV (0.6%), a wider cell (where the site was the same) by 0.04 eV (2.1%), and more held layers by 0.06 eV (3.0%), where the percentages are of those energies' mean size. The clean slab has no moment in rev-vdW-DF2, but r²SCAN+rVV10 has a magnetic state that is 3 meV an atom lower, which isn't used.", "method": "Plane-wave PAW DFT. rev-vdW-DF2 made the structures and vibrations, from starts that learned potentials proposed, and r²SCAN+rVV10, optB88-vdW and RPBE are single points on those structures. optB88-vdW is close kin to rev-vdW-DF2, so their agreement shows little, and RPBE has no dispersion, so it binds large fragments too weakly. A star marks what is adsorbed. Each fragment is alone in its cell on a clean face, where a film that grows is crowded and rough. Energies are electronic, with no zero-point energy unless they say so. The slab is Rh64, with its lowest 32 atoms held, in a cell of 1.01 nm² by 25 Å, with a dipole correction. Its k-mesh is 2×2 shifted for structures and 3×3 shifted for energies, which are extrapolated from a Gaussian smearing of 0.2 eV. Each energy had a search for lower electronic states. rev-vdW-DF2's also tested for a magnet, and the other methods have spin only where it found one. Free molecules and solids were relaxed in rev-vdW-DF2 too, in cells and meshes of their own, and each method has one cutoff for them and the slab. Atoms count as bonded within 1.22 times the sum of their covalent radii plus 0.1 Å, and hollows of different stacking aren't told apart. Wavenumbers are with the slab held still, so by the reduced mass the stretch of a bond to one of its atoms is too low, by up to about half where that atom is much the lighter.", "search": "The learned potential PET-MAD relaxed 40 starts, which were made by docking it at random sites. It then tried 16 changes to the lowest. Another learned potential relaxed 96 more starts. DFT relaxed 5 of the proposed structures.", "known_errors": ["Against 9 binding energies of H, O and small molecules on Ru, Rh and Ir, derived from measurements, the mean absolute error was 0.33 eV (29% of the mean size) in rev-vdW-DF2, 0.49 (43%) in r²SCAN+rVV10, 0.33 (29%) in optB88-vdW and 0.29 (25%) in RPBE. In rev-vdW-DF2, all of them were too strong. RPBE's error is mostly that of NH₃ and two alkanes, which it binds too weakly or not at all. In rev-vdW-DF2, 7 differences between them of over 0.2 eV (0.61 on average) were 25% off, and 100% had the right sign. So rev-vdW-DF2 missed our pass mark (0.2 eV and 25%, with differences under 50% off and 85% right in sign). Trends between faces are barely tested. No measured case had a halogen, a precursor or a large ligand, or was on Mo or a compound.", "A random 75 early fragments were searched again, about three times as hard and from another seed. In rev-vdW-DF2 that found a state over 0.1 eV lower (3% of a mean formation energy) in 6 of them, by at most 0.8 eV. The larger ones among them had had about 50 to 65 starts on PET-MAD, where later ones have 112."], "adsorption_energy_eV": {"reaction": "CH3Cl(g) → CH3Cl*", "rev-vdW-DF2": -0.6, "r²SCAN+rVV10": -0.76, "optB88-vdW": -0.63, "RPBE": 0.07, "range": "0.83 eV, 161% of their mean size (0.16 eV without RPBE)", "signs": "differ, but only by RPBE's"}, "formation_energy_eV": {"reaction": "CH4(g) + HCl(g) → CH3Cl* + H2(g)", "rev-vdW-DF2": 0.25, "r²SCAN+rVV10": 0.18, "optB88-vdW": 0.19, "RPBE": 1.01, "range": "0.83 eV, 204% of their mean size (0.07 eV without RPBE)", "signs": "agree"}, "desorption": {"about": "Whole, by detailed balance with an ideal gas, assuming that every collision sticks with no barrier, on 15 sites a nm². It may react sooner. The adsorbate's atoms vibrate harmonically on a rigid slab, with imaginary modes and those under 50 cm⁻¹ raised to that, which understates the entropy of what is loosely bound.", "°C": [200, 300, 400], "rev-vdW-DF2_zero_point_change_on_adsorbing_eV": 0.02, "free_energy_of_adsorption_at_10_Pa_eV": {"rev-vdW-DF2": [0.49, 0.71, 0.92], "r²SCAN+rVV10": [0.33, 0.55, 0.76], "optB88-vdW": [0.46, 0.67, 0.88]}, "log10_rate_constant_per_s": {"rev-vdW-DF2": [9.3, 10.2, 10.8], "r²SCAN+rVV10": [7.6, 8.8, 9.7], "optB88-vdW": [8.9, 9.9, 10.6], "range": [1.7, 1.4, 1.1]}, "unbound_at_this_structure_or_too_weakly_bound_for_a_rate_in": ["RPBE"]}, "in_rev-vdW-DF2": {"bonded": "Cl to 1 Rh", "bonds_to_the_slab_Å": {"Cl5–Rh(s)": [2.44]}, "own_bonds_Å": {"C1–H2": 1.09, "C1–H3": 1.1, "C1–H4": 1.1, "C1–Cl5": 1.82}, "bader_charge_e": 0.07, "bader_charges_e": {"C1": 0.1, "H2": 0.06, "H3": 0.07, "H4": 0.07, "Cl5": -0.22}, "work_function_eV": {"clean": 5.43, "with_it": 4.6}, "d_band_centre_of_the_bonded_atoms_when_clean_eV": -1.77, "largest_move_of_a_slab_atom_Å": 0.09, "wavenumbers_cm-1": "34 52 58 132 142 174 631 978 981 1303 1399 1405 2957 3061 3079", "structure_Å": "C1 0.00 0.00 3.28; H2 -0.14 0.08 4.37; H3 0.89 0.53 2.94; H4 0.00 -1.04 2.94; Cl5 -1.44 0.81 2.53; Rh(s) -1.28 0.72 0.09"}, "run_times": ["a search for a fragment's poses with the learned potential PET-MAD (69 atoms): 130 s on 16 vCPUs (AMD EPYC).", "relaxations with a learned potential, and not DFT (69 atoms): 11 s on one shared H100.", "rev-vdW-DF2 relaxation of a slab, 6 runs (64 to 69 atoms): 27 to 303 s each on 16 vCPUs (AMD EPYC).", "rev-vdW-DF2 single point on a slab, with a search for lower electronic states, 3 runs (64 to 69 atoms): 18 to 388 s each on 16 vCPUs (AMD EPYC).", "r²SCAN+rVV10 single point on a slab, with a search for lower electronic states, 2 runs (64 to 69 atoms): 101 to 240 s each on 16 vCPUs (AMD EPYC).", "optB88-vdW single point on a slab, with a search for lower electronic states, 2 runs (64 to 69 atoms): 40 to 75 s each on 16 vCPUs (AMD EPYC).", "RPBE single point on a slab, with a search for lower electronic states, 2 runs (64 to 69 atoms): 29 to 52 s each on 16 vCPUs (AMD EPYC).", "rev-vdW-DF2 force constants of an adsorbate by finite differences in the DFT code (69 atoms): 685 s on 16 vCPUs (AMD EPYC)."]}